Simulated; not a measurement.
{"formula": "Ba2SrOs3O12", "space_group": "R-3m", "property": "orbital make-up of the electronic states", "method": {"name": "r²SCAN, with Löwdin's projections of the states", "program": "our DFT code", "known_error": "In our tests on 61 crystals, our DFT code and VASP agreed within 0.05 eV on a centre and 1 point on a share nine times in ten, but another choice of orbitals often changes a share by 10 to 60% of itself, and typically moves a centre by 0.1 eV, or by 0.3 for an early metal's d and 0.7 for a metal's p."}, "notes": ["Our DFT code projects the states on free atoms' orbitals, made orthogonal by Löwdin's method, and our own script averages over energy, so counts and shares are approximate.", "A shell's centre is the mean energy of the middle 80% of its filled states, over all its element's atoms, and its marks are the means around their 10% and 90% points. Its count includes its share of the bonds, so a formally empty shell has one too.", "What a shell has below the lowest energy that is counted, as in the 2s bands of N, O and F, is left out, so its count can be short.", "Energies are from the valence-band top, and states are counted down to −12 eV, or −17 for Ba 5p. A shell may have gaps between its marks, so its centre is a mean and needn't be a level. Weight in a distant band can pull a mark far out, and the centre too.", "The shares of the highest filled and the lowest empty state are means over any states that are degenerate with them. Those within 0.3 eV can differ, since a flatter band nearby can outweigh that state.", "The rest of the states lies in shells that aren't named, such as most elements' outer s, or in no orbital, as between the atoms. Most metals' empty p shells aren't projected on, so their neighbours' counts and shares take in part of that weight.", "The empty d shells of Ba and Sr are projected on for the shares, and not for the counts.", "The d shells of Ba and Sr are wide enough to take in part of the neighbours' states, so their weight in the filled states can be too high.", "These states are calculated without spin–orbit coupling, which would split Ba 5p and Os 5d.", "The remaining notes are on the crystal's structure and ground state.", "The ground state leaves out spin–orbit coupling, which may narrow its gap.", "r²SCAN can choose the wrong magnetic order, or give one to a crystal that really has none."], "caution": "The crystal's structure or ground state is in some doubt; see the notes after the results.", "values": {"filled_shells": {"Ba 5p": {"electrons_per_atom": 5.9, "centre_eV": -12.36, "lower_mark_eV": -12.8, "upper_mark_eV": -11.1}, "Os 5d": {"electrons_per_atom": 5.1, "centre_eV": -5.4, "lower_mark_eV": -7.8, "upper_mark_eV": -0.5}, "O 2p": {"electrons_per_atom": 4.9, "centre_eV": -4.24, "lower_mark_eV": -7.2, "upper_mark_eV": -2.2}}, "shares_within_0.3_eV_of_the_valence_band_top_percent": {"Os 5d": 54, "O 2p": 39, "Ba 5d": 2, "Sr 4d": 1, "the rest": 4}, "shares_within_0.3_eV_of_the_conduction_band_bottom_percent": {"Os 5d": 52, "O 2p": 41, "Ba 5d": 2, "Sr 4d": 2, "the rest": 3}, "shares_of_the_highest_filled_state_percent": {"Os 5d": 53, "O 2p": 40, "Ba 5d": 2, "Sr 4d": 1, "the rest": 4}, "shares_of_the_lowest_empty_state_percent": {"Os 5d": 51, "O 2p": 41, "Sr 4d": 5, "Ba 5d": 1, "the rest": 1}}, "structure": {"cell": {"a": 7.296, "c": 16.383}, "sites": [["Ba", "6c", 0, 0, 0.3947], ["Sr", "3a", 0, 0, 0], ["Os", "9d", 0.5, 0, 0.5], ["O", "18h", 0.1357, 0.8643, 0.1442], ["O", "18h", 0.1366, 0.8634, 0.7261]], "relaxed_in": "r²SCAN", "starting_structure": "a calculated one from the Alexandria database"}, "ground_state": {"method": "r²SCAN", "program": "our DFT code", "energy_above_hull_meV_per_atom": null, "magnetic_order": "antiferromagnetic", "kind_of_order_is_decided_in_this_method": false}, "notes_on_the_results": {"notes": ["The highest energy at which Ba 5p holds most of the states is −11.85 eV, and the next band begins 3.20 eV above that.", "The remaining notes are on the crystal's structure and ground state.", "The magnetic order is undecided, since the lowest states are too close to rank with confidence. The spin density's absolute value adds up to 1.54 μB per formula unit, and the moments within atomic spheres, without their signs, to 0.37. Before it's relaxed, this state lies 1.1 meV per atom below the one without spin, and 1.1 on a finer k-mesh. Another pattern of the spins is too close in energy to rank, so the pattern is in doubt, and with it the bands near the Fermi level. DFT often gives a crystal a spread spin that the real one lacks, so that spin, and any gap that it opens, may not be real.", "In its magnetic order, a distortion strains the crystal by up to 0.3% and shifts atoms by up to 0.05 Å, which is averaged out in the structure that is given.", "A further run with spin–orbit coupling ended with markedly other moments than the ground state's, which may or may not be the coupling's doing.", "The energy above the hull has no value, since the competing phases weren't searched for spins that no one atom holds, which could lower them too. The crystal's state without spin lies at least 31 meV per atom above the hull, by our list of measured and predicted phases in the same method, and perhaps much more."]}, "run_times": {"this_property": ["Our DFT code, r²SCAN single point with density of states, 2 runs (36 atoms, 75 k-points, 500-point k-mesh for the density of states, spin-polarised): 3.9 to 4.5 min each on 16 vCPUs (Intel Xeon).", "Of these, the runs added for the analysis of the shells (methods run: r²SCAN) used 62 vCPU-minutes.", "Of these, the runs added for the analysis of the band edges (methods run: r²SCAN) used 72 vCPU-minutes.", "A calculation may also rest on runs that weren't added for it."]}}